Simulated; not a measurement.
{"formula": "Ag2Nb(S2)(P2S6)", "space_group": "Pnma", "property": "relaxed structure and ground state", "method": {"name": "r²SCAN", "program": "VASP 6.6.1", "in_general": "The crystal is relaxed with density functional theory in VASP, a plane-wave PAW code, using r²SCAN, a meta-GGA functional, with spin. DFT starts from a learned potential's guess (PET-MAD or PET-OMat) where that lies near the starting structure, and from the starting structure too where the guess goes far. A few collinear magnetic orders are tried wherever a moment survives, and the relaxation keeps the starting symmetry unless such an order lowers it. All this is at 0 K, for perfectly ordered crystals, without zero-point energy, spin–orbit coupling, a Hubbard U or long-range dispersion forces. VASP gives the energies, forces and stresses, and our own optimiser moves the atoms and the cell, with the stress corrected for the finite cutoff."}, "caution": "Some of these results are doubtful; see the notes after them.", "structure": {"cell": {"a": 12.385, "b": 26.625, "c": 6.814}, "sites": [["Ag", "8d", 0.0814, 0.0552, -0.0019], ["Ag", "8d", 0.1555, 0.0397, 0.5409], ["Nb", "8d", 0.1382, 0.696, 0.9741], ["P", "8d", 0.1125, 0.6064, 0.316], ["P", "8d", 0.1643, 0.6073, 0.634], ["S", "4c", 0.027, 0.25, 0.0507], ["S", "4c", 0.1965, 0.25, 0.5042], ["S", "4c", 0.2915, 0.25, 0.744], ["S", "4c", 0.4336, 0.25, 0.2073], ["S", "8d", 0.0133, 0.6643, 0.2575], ["S", "8d", 0.0281, 0.6215, 0.7875], ["S", "8d", 0.0371, 0.538, 0.2896], ["S", "8d", 0.2461, 0.5409, 0.6805], ["S", "8d", 0.2375, 0.1659, 0.1862], ["S", "8d", 0.2471, 0.6206, 0.1564]], "relaxed_in": "r²SCAN", "starting_structure": "a measured one from the Crystallography Open Database", "before_relaxation": {"space_group": "Pnma", "cell": {"a": 12.219, "b": 26.372, "c": 6.752}, "sites": [["Ag", "8d", 0.0848, 0.0546, 0.0133], ["Ag", "8d", 0.1493, 0.0437, 0.5078], ["Nb", "8d", 0.1325, 0.6956, 0.9667], ["P", "8d", 0.1068, 0.6064, 0.3074], ["P", "8d", 0.1576, 0.6071, 0.6257], ["S", "4c", 0.0351, 0.25, 0.0604], ["S", "4c", 0.2002, 0.25, 0.4996], ["S", "4c", 0.2977, 0.25, 0.7404], ["S", "4c", 0.4388, 0.25, 0.1957], ["S", "8d", 0.005, 0.6645, 0.251], ["S", "8d", 0.0188, 0.6228, 0.7765], ["S", "8d", 0.0309, 0.5375, 0.2804], ["S", "8d", 0.2346, 0.5393, 0.6737], ["S", "8d", 0.2417, 0.1659, 0.1764], ["S", "8d", 0.2434, 0.6213, 0.1479]]}}, "values": {"volume_Å3_per_atom": 21.61, "density_g_per_cm3": 3.71, "formation_energy_eV_per_atom": -0.488, "cohesive_energy_eV_per_atom": 3.75, "band_gap_eV": 1.91, "least_direct_gap_eV": 1.95, "magnetic_order": "none"}, "measured": ["The calculation began from the structure of COD 1509676 (Wu and Bensch, Journal of Solid State Chemistry, 2008, doi:10.1016/j.jssc.2008.11.017)."], "notes_on_the_results": {"notes": ["Relaxed Ag₂Nb(S₂)(P₂S₆): space group Pnma, 104 atoms in the primitive cell, 21.61 Å³ per atom, 3.71 g/cm³", "Neighbours: Ag1 has 4 S (3 at 2.49 to 2.66 and 1 at 3.22 Å) and 1 Ag at 3.27 Å [AgS₄, with angles of 74 to 150°; 2 more S at 3.58 to 3.60 Å]. Ag2 has 5 S at 2.59 to 3.06 Å and 1 Ag at 3.27 Å. Nb has 8 S at 2.48 to 2.72 Å and 1 Nb at 2.88 Å. P1 and P2 have 3 S at 2.01 to 2.06 Å and 1 P at 2.26 Å. S1, S2, S3 and S4 have 1 S at 2.01 Å and 2 Nb at 2.48 to 2.51 Å. S5 and S9 have 1 P at 2.01 Å and 1 Nb at 2.61 to 2.62 Å (P–S–Nb 91 to 92°). S6 and S10 have 1 P at 2.02 to 2.03 Å, 1 Ag at 2.59 to 2.66 Å and 1 Nb at 2.72 Å. S7 has 1 P at 2.05 Å and 4 Ag (2 at 2.49 to 2.65 and 2 at 3.06 to 3.22 Å). S8 has 1 P at 2.06 Å and 3 Ag (1 at 2.50, 1 at 2.60 and 1 at 2.74 Å). The shortest Ag–P distance is 3.49 Å.", "DFT ends in this structure from a learned potential's guess. From the starting structure it ends in a similar one, which isn't clearly lower.", "Formation energy: −0.488 eV per atom, from fcc Ag (space group Fm-3m), bcc Nb (space group Im-3m), black P (space group Cmce; measured enthalpies usually start from red P or else from white P, which lies higher) and orthorhombic S₈ (space group Fddd).", "Magnetism: no moments survive from a start with parallel spins.", "Band gap (r²SCAN): 1.91 eV, indirect, from Γ to a point near k = (0, 0, 0.17). At their nearest, the two edges' k-points lie 0.15 Å⁻¹ apart. The least direct gap is 1.95 eV, at Γ. Here k is in the reciprocal axes of the conventional cell."]}, "run_times": {"this_calculation": ["The learned potential PET-MAD, first guess at the structure, which DFT may not use (104 atoms): 31 s on 4 vCPUs (AMD EPYC).", "VASP, r²SCAN single point, 4 runs (104 atoms): from 59 min (4 k-points, spin-polarised, light settings) to 89 min (12 k-points) on 16 vCPUs (AMD EPYC), summing to 5.0 h.", "The learned potential PET-OMat, finite-difference Hessian to precondition DFT's relaxation, 3 runs (104 atoms): 25 to 43 s each on 4 vCPUs (AMD EPYC), summing to 1.7 min.", "VASP, r²SCAN relaxation, 3 runs (104 atoms, 4 k-points): from 3.6 h (3 steps) to 4.4 h (4 steps) on 32 vCPUs (Intel Xeon), summing to 12 h.", "VASP, r²SCAN single point with band energies, unfinished (104 atoms, 6 k-points): 1.7 h on 32 vCPUs (AMD EPYC).", "VASP, r²SCAN single point with band energies (104 atoms, 12 k-points, bands at 45 k-points): 8.1 h on 32 vCPUs (AMD EPYC).", "Together these used 783 vCPU-hours."]}}